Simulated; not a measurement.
{"formula": "LaGaSe2", "space_group": "Pm", "property": "Bader charges", "method": {"name": "r²SCAN+rVV10, with Bader's analysis of the density", "program": "our DFT code", "known_error": "In our tests on over 100 crystals, our DFT code's and VASP's mean charges of an element differed by 0.01 e in the median, and by about 0.3 e at most, in perchlorates, where our DFT code's match a calculation with all the electrons."}, "notes": ["Sites are numbered by element in the order of the structure's list, and are given only where an element's atoms differ by 0.05 e or more.", "A Bader charge is not an oxidation state: in a salt it's usually smaller, and in an alloy it also counts how the atoms share the space.", "Our own script averages the atoms' charges, and gives any maximum of the density on a bond between two like atoms of a non-metal or metalloid to those atoms."], "caution": "The crystal's structure or ground state is in some doubt; see the notes after the results.", "values": {"mean_charges_e": {"La": 1.73, "Ga": 0.42, "Se": -1.08}, "charges_of_unlike_sites_e": {"Se1": -1.03, "Se2": -1.13}, "mean_basin_volumes_Å3": {"La": 21.2, "Ga": 18.4, "Se": 29.4}}, "structure": {"cell": {"a": 4.212, "b": 4.24, "c": 5.866, "beta": 110.11}, "sites": [["La", "1a", 0, 0, 0], ["Ga", "1b", 0.3267, 0.5, 0.4151], ["Se", "1a", 0.7149, 0, 0.4231], ["Se", "1b", 0.4369, 0.5, 0.8574]], "relaxed_in": "r²SCAN+rVV10", "starting_structure": "a calculated one from the Alexandria database"}, "ground_state": {"method": "r²SCAN+rVV10", "program": "our DFT code", "energy_above_hull_meV_per_atom": 28, "magnetic_order": "none"}, "notes_on_the_results": {"notes": ["The remaining notes are on the crystal's structure and ground state.", "At its size, the gap in r²SCAN+rVV10 is typically 20 to 40% too narrow, by our tests, and can be under half the real one."]}, "run_times": {"this_property": ["Our DFT code, r²SCAN+rVV10 single point with Bader charges (4 atoms, 400 k-points): 23 s on 4 vCPUs (AMD EPYC)."]}}